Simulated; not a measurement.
{"material": "amorphous SiO₂/largely crystalline HfO₂ with an oxide layer of 75% Ce and 25% Eu", "family": "dipole layers between amorphous silica and largely crystalline hafnia", "design": {"dopant": "Eu", "codopant": "Ce", "share": 75}, "added_cations_1e14_per_cm2": {"Ce": 5.44, "Eu": 1.81}, "method": "Learned potentials made this structure. NEP89 quenched the two films, and PET-MAD relaxed them, and then, with every mass set to 25 u, melted the middle of the stack at 5000 K, held it at 3200 K for 4.5 ps, cooled it to 1400 K in 9 ps and then to 100 K, and relaxed it. r²SCAN in VASP at 420 eV (PAW, Γ point, dipole correction) then relaxed it for up to 12 steps, towards 0.12 eV/Å. Atoms tagged 0 stayed where the potentials put them, and those tagged 2 moved as one body. A threshold shift is the vacuum step of a blank, which is the same stack with a layer of HfO₂, less this stack's. The learned potential is poor for open 4f shells, so it melted Y in place of Eu, and only the DFT relaxation tells the two apart. There Eu is trivalent, with its 4f electrons held in the core, so their levels are left out of the gap. Our DFT code has no PAW file of Eu, Gd or Yb with 4f in the core, so VASP calculated these cells. The undoped ones are our DFT code's.", "check_against_measurements": "This method missed its check: for six elements, differences between mean shifts were 0.32 V off, where 0.25 was allowed and predicting no change gives 0.44. That supports a large change's direction, and not its size. The other quantities are unchecked. No measured shift was compared for Ce. No measured shift was compared for Eu.", "limits": "There is no silicon channel, gate metal or fixed charge, and the layer was put at the interface by hand. The potentials have no explicit long-range electrostatics. PET-MAD's energies favour large dipoles more than r²SCAN's do, so it probably exaggerates differences between layers. The slab's free faces can set its gap. The melt's height is fixed by an assumed volume for each oxide, which the added thickness mostly repeats.", "note": "This is one small glass. Its step scatters from glass to glass by 0.6 to 1.2 V, depending on the layer, so only the mean of many is a prediction. A state's shares are of its weight inside VASP's PAW spheres, and another division would give other shares.", "zero_of_the_shifts": "The blank only adds HfO₂ to HfO₂, which should shift nothing, yet its vacuum step lies 0.26 ± 0.05 V from that of the stack with no layer, for an unknown cause. So the zero of these shifts is unsure by about that much, and those from the blank were mostly more negative than the measured ones.", "threshold_shift_of_all_cells_V": {"mean": -0.483, "standard_error": 0.062, "cells": 123, "mean_from_the_stack_with_no_layer": -0.203}, "left_out_of_the_mean_because": "the gap was under 0.2 eV", "r2SCAN": {"vacuum_step_hafnia_less_silica_eV": 1.1, "slab_gap_eV": 0.095, "highest_filled_state_shares": {"O": 0.95, "Si": 0.0, "Hf": 0.05, "Ce": 0.0, "Eu": 0.0}, "lowest_empty_state_shares": {"O": 0.01, "Si": 0.0, "Hf": 0.0, "Ce": 0.99, "Eu": 0.0}, "threshold_shift_V": -2.644, "largest_force_left_eV_per_angstrom": 0.122, "dopants": {"Ce": {"effective_coordination_number": 4.85, "oxygen_bond_angstrom": 2.241, "share_of_its_oxygens_on_Si": 0.42, "share_of_its_oxygens_on_Hf": 0.68}, "Eu": {"effective_coordination_number": 4.34, "oxygen_bond_angstrom": 2.247, "share_of_its_oxygens_on_Si": 0.6, "share_of_its_oxygens_on_Hf": 0.3}}, "Si_O_Si_bridges": 39, "oxygens_on_one_Si": 18, "O_O_bonds": 0}, "structure_from_the_learned_potentials": {"cell_angstrom": [10.5, 10.5, 30.0], "elements": "O Si Si Si O O O Si O O O O O O O Si O O Si Si O O Si O O Si O O Si O Si O Si O Si O O O Si O O O O O Si Si O O O Si O O O O Si O O Si O O O O O Si O Si O Si Si Si O O O O O Hf O Hf O O Hf Hf Hf Hf Hf O O O Hf O O O O Hf O Hf O O O O O O O O O O O O O Hf O Hf Hf O Hf Hf O O O O Hf Hf O O O Hf O O Hf O Hf Hf Hf O O O Hf O O O O Hf O O O Ce O O O O O Ce Eu O O Ce Ce O O O O O O Ce Ce Eu O", "tags": "11101010011010101100010010001110100001111110111101101010100001010011101011112111111121212122222122121222122212212221111121112221112222112212212111111111111111111111111", "positions_angstrom": [[9.098, 10.037, 16.117], [5.814, 8.676, 10.459], [2.826, 8.798, 10.951], [6.634, 8.382, 7.737], [6.736, 4.154, 13.819], [3.826, 2.789, 9.052], [6.469, 9.078, 11.843], [9.465, 2.589, 8.504], [0.504, 2.255, 8.041], [7.968, 9.065, 13.904], [2.183, 9.85, 12.094], [0.215, 10.23, 7.998], [2.546, 1.944, 12.101], [9.564, 5.928, 6.317], [6.815, 5.206, 11.563], [0.152, 10.073, 6.363], [3.152, 7.405, 11.695], [1.322, 2.72, 14.793], [8.408, 1.641, 6.068], [4.251, 2.934, 7.512], [5.741, 6.997, 7.739], [2.564, 4.612, 19.924], [5.97, 5.375, 7.66], [7.142, 5.053, 6.596], [5.56, 7.11, 10.315], [5.689, 0.572, 6.33], [8.088, 7.968, 7.193], [10.138, 7.206, 8.628], [9.475, 2.371, 11.804], [4.292, 9.489, 10.449], [5.749, 5.504, 10.434], [8.391, 1.663, 7.702], [2.817, 5.817, 11.224], [6.766, 9.087, 9.179], [2.854, 0.858, 6.375], [1.548, 0.157, 5.703], [4.211, 0.313, 5.66], [1.543, 0.829, 10.158], [0.726, 7.205, 9.86], [3.798, 9.03, 16.307], [4.223, 5.052, 10.813], [6.742, 8.55, 16.622], [1.826, 5.96, 9.916], [4.683, 4.481, 7.213], [9.232, 8.982, 14.942], [7.143, 5.6, 13.106], [6.599, 0.7, 16.881], [9.486, 2.489, 10.156], [3.076, 2.492, 6.45], [6.674, 2.592, 13.191], [0.092, 8.972, 14.02], [6.43, 4.784, 9.095], [9.2, 2.82, 15.17], [9.149, 4.119, 8.108], [10.434, 3.509, 14.434], [2.651, 0.53, 7.986], [1.765, 8.529, 9.765], [9.586, 7.378, 7.094], [9.504, 0.503, 5.669], [8.792, 3.213, 5.669], [6.974, 1.133, 5.479], [2.193, 5.117, 12.514], [6.045, 9.573, 6.824], [9.392, 4.802, 18.821], [5.433, 1.809, 7.366], [8.686, 4.574, 6.614], [10.178, 3.493, 12.768], [6.492, 8.642, 13.452], [1.443, 0.823, 11.77], [1.196, 0.878, 8.62], [8.7, 5.876, 13.231], [10.424, 8.464, 6.197], [4.977, 2.816, 15.667], [8.691, 1.484, 18.076], [1.261, 2.09, 20.846], [5.09, 0.556, 15.55], [10.246, 1.213, 22.706], [6.854, 6.499, 20.393], [0.038, 7.242, 11.305], [3.817, 0.899, 17.245], [2.126, 1.755, 16.486], [7.847, 6.805, 16.903], [8.069, 9.979, 17.904], [5.024, 9.664, 20.36], [6.746, 4.992, 24.094], [10.41, 1.039, 12.169], [4.997, 8.944, 24.459], [6.046, 3.44, 18.212], [4.998, 7.576, 22.988], [6.649, 1.516, 14.378], [3.242, 3.741, 22.508], [6.746, 6.46, 22.7], [10.249, 3.741, 22.511], [10.246, 4.99, 24.097], [3.244, 1.212, 22.703], [4.608, 4.351, 16.908], [4.993, 3.695, 24.459], [1.499, 8.94, 24.46], [10.234, 3.46, 18.897], [10.245, 6.46, 22.704], [5.146, 7.671, 20.921], [1.498, 3.694, 24.471], [1.495, 0.883, 24.521], [8.496, 0.887, 24.52], [6.331, 6.977, 13.504], [8.492, 6.138, 24.518], [6.753, 3.739, 22.511], [4.997, 0.885, 24.513], [3.575, 6.139, 17.661], [4.996, 2.326, 22.987], [6.753, 8.989, 22.505], [10.244, 8.063, 19.737], [1.495, 7.575, 22.986], [1.495, 6.137, 24.518], [8.497, 7.577, 22.986], [5.016, 7.645, 17.171], [3.393, 4.826, 15.229], [2.861, 3.419, 17.527], [10.418, 6.069, 18.833], [8.836, 8.036, 18.162], [10.246, 10.237, 24.091], [10.041, 1.624, 19.736], [1.492, 10.332, 16.317], [9.767, 10.049, 19.467], [3.248, 6.461, 22.704], [6.748, 10.241, 24.09], [10.248, 8.99, 22.504], [4.151, 8.534, 18.841], [6.607, 3.333, 20.226], [8.588, 7.488, 20.841], [1.495, 2.328, 22.995], [8.498, 2.33, 22.993], [3.245, 10.237, 24.09], [8.501, 3.695, 24.47], [8.372, 2.26, 20.754], [1.461, 7.525, 20.809], [3.245, 4.99, 24.095], [6.75, 1.212, 22.7], [3.364, 0.145, 19.823], [4.998, 6.137, 24.521], [8.499, 8.944, 24.461], [2.62, 9.806, 18.032], [3.245, 8.989, 22.503], [5.491, 5.02, 20.461], [1.423, 1.235, 18.381], [1.418, 6.241, 16.857], [3.277, 1.04, 14.682], [5.925, 5.936, 16.32], [0.258, 5.02, 14.954], [8.591, 4.915, 17.362], [5.081, 2.146, 20.782], [2.989, 2.406, 19.721], [4.177, 1.593, 10.668], [9.224, 7.399, 15.493], [5.289, 9.448, 14.156], [7.6, 2.56, 16.569], [3.423, 3.415, 13.846], [8.135, 4.898, 19.898], [1.777, 7.238, 15.116], [6.442, 6.935, 18.568], [1.386, 8.147, 18.167], [5.296, 2.507, 12.291], [6.591, 9.965, 19.356], [3.242, 6.396, 20.132], [0.152, 6.635, 13.428], [2.287, 9.366, 14.64], [7.925, 2.254, 12.197]]}, "structure_after_r2SCAN": {"cell_angstrom": [10.5, 10.5, 30.0], "elements": "O Si Si Si O O O Si O O O O O O O Si O O Si Si O O Si O O Si O O Si O Si O Si O Si O O O Si O O O O O Si Si O O O Si O O O O Si O O Si O O O O O Si O Si O Si Si Si O O O O O Hf O Hf O O Hf Hf Hf Hf Hf O O O Hf O O O O Hf O Hf O O O O O O O O O O O O O Hf O Hf Hf O Hf Hf O O O O Hf Hf O O O Hf O O Hf O Hf Hf Hf O O O Hf O O O O Hf O O O Ce O O O O O Ce Eu O O Ce Ce O O O O O O Ce Ce Eu O", "tags": "11101010011010101100010010001110100001111110111101101010100001010011101011112111111121212122222122121222122212212221111121112221112222112212212111111111111111111111111", "positions_angstrom": [[9.121, 9.688, 16.094], [5.832, 8.596, 10.454], [2.824, 8.679, 10.925], [6.634, 8.382, 7.737], [6.702, 3.951, 13.821], [3.826, 2.789, 9.052], [6.47, 8.966, 11.848], [9.465, 2.589, 8.504], [0.504, 2.255, 8.041], [7.964, 8.828, 13.879], [2.185, 9.748, 12.039], [0.215, 10.23, 7.998], [2.491, 1.849, 12.109], [9.564, 5.928, 6.317], [6.747, 5.003, 11.566], [0.152, 10.073, 6.363], [3.121, 7.298, 11.705], [1.304, 2.404, 14.8], [8.408, 1.641, 6.068], [4.251, 2.934, 7.512], [5.741, 6.997, 7.739], [2.552, 4.15, 19.755], [5.97, 5.375, 7.66], [7.142, 5.053, 6.596], [5.604, 7.03, 10.317], [5.689, 0.572, 6.33], [8.088, 7.968, 7.193], [10.138, 7.206, 8.628], [9.454, 2.225, 11.784], [4.286, 9.355, 10.412], [5.723, 5.424, 10.444], [8.391, 1.663, 7.702], [2.78, 5.704, 11.219], [6.766, 9.087, 9.179], [2.854, 0.858, 6.375], [1.548, 0.157, 5.703], [4.211, 0.313, 5.66], [1.558, 0.783, 10.148], [0.712, 7.118, 9.864], [3.772, 8.505, 16.268], [4.194, 4.987, 10.788], [6.779, 8.127, 16.563], [1.815, 5.871, 9.888], [4.683, 4.481, 7.213], [9.239, 8.663, 14.892], [7.104, 5.386, 13.102], [6.613, 0.284, 16.78], [9.472, 2.427, 10.142], [3.076, 2.492, 6.45], [6.661, 2.406, 13.191], [0.095, 8.638, 13.959], [6.43, 4.784, 9.095], [9.181, 2.487, 15.061], [9.149, 4.119, 8.108], [10.436, 3.217, 14.424], [2.651, 0.53, 7.986], [1.757, 8.437, 9.744], [9.586, 7.378, 7.094], [9.504, 0.503, 5.669], [8.792, 3.213, 5.669], [6.974, 1.133, 5.479], [2.162, 4.978, 12.494], [6.045, 9.573, 6.824], [9.423, 4.353, 18.716], [5.433, 1.809, 7.366], [8.686, 4.574, 6.614], [10.217, 3.297, 12.756], [6.486, 8.436, 13.429], [1.413, 0.707, 11.762], [1.196, 0.878, 8.62], [8.668, 5.617, 13.192], [10.424, 8.464, 6.197], [4.96, 2.529, 15.538], [8.688, 1.011, 18.038], [1.288, 1.612, 20.73], [5.116, 0.334, 15.452], [10.287, 0.688, 22.571], [6.876, 6.009, 20.303], [0.031, 7.099, 11.304], [3.844, 0.47, 17.12], [2.123, 1.35, 16.448], [7.881, 6.391, 16.824], [8.067, 9.525, 17.848], [5.035, 9.196, 20.302], [6.787, 4.467, 23.959], [10.355, 0.853, 12.098], [5.038, 8.419, 24.324], [6.083, 3.005, 18.114], [5.038, 7.051, 22.853], [6.676, 1.271, 14.328], [3.282, 3.216, 22.373], [6.786, 5.935, 22.565], [10.29, 3.216, 22.376], [10.286, 4.465, 23.962], [3.284, 0.687, 22.568], [4.669, 3.974, 16.908], [5.034, 3.17, 24.324], [1.539, 8.416, 24.325], [10.228, 2.98, 18.736], [10.286, 5.935, 22.569], [5.186, 7.17, 20.796], [1.539, 3.169, 24.336], [1.536, 0.358, 24.386], [8.536, 0.362, 24.385], [6.293, 6.778, 13.458], [8.533, 5.614, 24.383], [6.794, 3.214, 22.376], [5.038, 0.36, 24.378], [3.652, 5.702, 17.656], [5.037, 1.801, 22.852], [6.794, 8.464, 22.37], [10.236, 7.622, 19.701], [1.536, 7.05, 22.85], [1.535, 5.612, 24.383], [8.537, 7.052, 22.851], [5.066, 7.238, 17.139], [3.358, 4.577, 15.264], [2.938, 2.979, 17.42], [10.458, 5.621, 18.748], [8.883, 7.603, 18.074], [10.287, 9.712, 23.956], [10.084, 1.16, 19.653], [1.545, 9.924, 16.222], [9.794, 9.598, 19.396], [3.288, 5.936, 22.569], [6.789, 9.716, 23.955], [10.289, 8.465, 22.369], [4.17, 8.092, 18.779], [6.665, 2.853, 20.171], [8.612, 6.985, 20.714], [1.536, 1.803, 22.86], [8.539, 1.805, 22.858], [3.286, 9.712, 23.955], [8.542, 3.17, 24.334], [8.417, 1.784, 20.648], [1.48, 7.046, 20.685], [3.286, 4.465, 23.96], [6.79, 0.687, 22.565], [3.413, -0.296, 19.709], [5.038, 5.612, 24.386], [8.54, 8.419, 24.326], [2.671, 9.373, 17.938], [3.286, 8.464, 22.368], [5.519, 4.521, 20.344], [1.458, 0.781, 18.294], [1.493, 5.856, 16.829], [3.272, 0.768, 14.603], [5.954, 5.526, 16.252], [0.239, 4.708, 14.985], [8.62, 4.509, 17.258], [5.152, 1.646, 20.661], [3.05, 1.976, 19.686], [4.15, 1.468, 10.636], [9.198, 7.07, 15.394], [5.252, 9.215, 14.124], [7.682, 2.136, 16.558], [3.389, 3.146, 13.902], [8.165, 4.418, 19.79], [1.724, 6.861, 15.045], [6.504, 6.488, 18.487], [1.443, 7.68, 18.056], [5.259, 2.328, 12.324], [6.585, 9.494, 19.272], [3.268, 5.932, 20.074], [0.138, 6.345, 13.42], [2.397, 8.977, 14.527], [7.903, 2.123, 12.165]]}, "run_times": ["melt and quench of 2 cells with the learned potential PET-MAD, 64 runs (167 atoms): 2,068 to 5,262 s each on 4 vCPUs (AMD EPYC, Intel Xeon).", "r²SCAN relaxation in VASP, 128 runs (167 atoms): 1,281 to 13,931 s each on 16 vCPUs (AMD EPYC, Intel Xeon).", "HSE06 single point in VASP, 4 runs (167 atoms): 1,666 to 3,541 s each on 16 vCPUs (AMD EPYC, Intel Xeon)."]}